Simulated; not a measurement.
{"formula": "Pd2InGa", "space_group": "P2_1", "property": "relaxed structure and formation energy", "method": {"name": "r²SCAN", "program": "dft", "known_error": "On alloys and other crystals with few anions or none in our tests, it missed measured formation enthalpies by 0.05 eV per atom and volumes by 1.5% on average. Its competing phases and elements may have used any of our builds. Put on one zero, their energies agreed within 0.13 meV per atom in nine of ten, but about one magnetic run in fifty ended in another state."}, "notes": ["A learned potential took the relaxation's first steps, and DFT finished it. No distortion of lower symmetry was looked for, except any that an order of spins or orbitals brings, so the crystal may be unstable against one.", "The hull is built from a list of measured and predicted phases of these elements, in the same method. Most of those were relaxed by a learned potential and then loosely by DFT, which in a few left the potential's cell as it was.", "In our tests the cohesive energies of 22 transition metals missed by 0.4 eV per atom on average, and a compound carries its elements' errors in proportion.", "The states at the Fermi level are averaged over about 0.1 eV.", "A label such as Pd1 counts that element's sites, in the structure's order.", "The formation energy is relative to fcc Pd (ferromagnetic in r²SCAN, unlike the real metal; the moments lower that metal by about 10 meV per Pd atom), tetragonal In and α-Ga."], "structure": {"cell": {"a": 5.066, "b": 5.102, "c": 5.08, "beta": 92.69}, "sites": [["Pd", "2a", 0.134, 0, 0.3754], ["Pd", "2a", 0.3491, 0.7238, 0.9048], ["In", "2a", 0.341, 0.5079, 0.4091], ["Ga", "2a", 0.1617, 0.196, 0.909]], "relaxed_in": "r²SCAN", "before_relaxation": {"source": "a calculated one from the Open Quantum Materials Database", "space_group": "P2_1", "cell": {"a": 5.124, "b": 5.146, "c": 5.141, "beta": 92.47}, "sites": [["Pd", "2a", 0.1332, 0, 0.3759], ["Pd", "2a", 0.3482, 0.7222, 0.9044], ["In", "2a", 0.3426, 0.5084, 0.4086], ["Ga", "2a", 0.1607, 0.1957, 0.9097]]}}, "values": {"formation_energy_eV_per_atom": -0.585, "energy_above_hull_meV_per_atom": 29, "cohesive_energy_eV_per_atom": 3.94, "band_gap_eV": 0.0, "states_at_fermi_level_per_eV_per_atom": 0.29, "unenhanced_sommerfeld_coefficient_mJ_per_K2_per_mol_of_atoms": 0.68, "density_g_per_cm3": 10.06, "volume_Å3_per_atom": 16.4, "magnetic_order": "none", "dimensions_of_bonding": 3, "is_polar": true, "nearest_neighbours_Å": {"Pd–Ga": 2.56, "Pd–In": 2.69}, "neighbours": {"Pd1": "3 Ga (1 at 2.56, 1 at 2.58 and 1 at 2.89 Å), 4 In at 2.69 to 2.83 Å and 6 Pd at 3.00 to 3.25 Å", "Pd2": "4 Ga at 2.59 to 2.86 Å, 3 In (1 at 2.71, 1 at 2.75 and 1 at 2.79 Å) and 6 Pd at 3.00 to 3.25 Å", "In": "7 Pd at 2.69 to 2.83 Å, 4 Ga (2 at 3.10, 1 at 3.17 and 1 at 3.20 Å) and 2 In at 3.13 Å", "Ga": "7 Pd at 2.56 to 2.89 Å, 4 In (2 at 3.10, 1 at 3.17 and 1 at 3.20 Å) and 2 Ga at 3.19 Å"}, "lowest_mixture_of_other_formulas": [{"formula": "PdGa", "space_group": "P2_13", "share_of_atoms": 0.5, "formation_energy_eV_per_atom": -0.656, "structure_is_from": "the Materials Project"}, {"formula": "Pd13In9", "space_group": "P-3m1", "share_of_atoms": 0.262, "formation_energy_eV_per_atom": -0.588, "structure_is_by_analogy": true}, {"formula": "Pd2In3", "space_group": "P-3m1", "share_of_atoms": 0.238, "formation_energy_eV_per_atom": -0.556, "structure_is_from": "the Materials Project"}], "energy_above_that_mixture_meV_per_atom": 29}, "notes_on_the_results": {"notes": ["Another structure of this formula, one from Alexandria in space group P6_3/mmc, lies 19 meV per atom below the crystal. That structure has a formation energy of −0.604 eV per atom and 17.1 Å³ per atom, and is listed with 8 atoms in its primitive cell. On its own mesh of k-points, that structure's gap is zero in r²SCAN.", "No lower state came from starting with parallel spins.", "Its electrons could fill whole bands, but these overlap the next by at least 1.53 eV."]}, "run_times": {"relaxation_and_ground_state": ["The learned potential PET-MAD, first guess at the structure, which DFT may not use (8 atoms): 14 s on 4 vCPUs (Intel Xeon).", "r²SCAN single point, 4 runs (8 atoms): from 25 s (90 k-points, spin-polarised) to 50 s (250 k-points, spin-polarised, light settings) on 4 vCPUs (Intel Xeon), summing to 2.3 min.", "r²SCAN single point (8 atoms, 686 k-points): 23 s on 16 vCPUs (Intel Xeon).", "r²SCAN relaxation, 2 runs (8 atoms): 8 s (288 k-points, 5 steps) and 40 s (686 k-points, 4 steps) on 16 vCPUs.", "r²SCAN single point with band energies (8 atoms, 360 k-points, bands at 491 k-points): 35 s on 16 vCPUs (Intel Xeon).", "Together these used 39 vCPU-minutes."]}}